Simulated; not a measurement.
{"conductor": "Al3Sc (L12)", "boundary": "Σ5 (210)[001] symmetric tilt boundary", "disorientation_deg": 36.9, "guest": "W in place of Al", "series": ["The resistance that guests add to the Σ5 (210)[001] symmetric tilt boundary of Al3Sc (L12)", "The resistance that W adds to conductors' grain boundaries"], "method": "Landauer transmission at zero bias between two semi-infinite perfect crystals, from plane-wave PAW DFT in our DFT code, in r²SCAN, PBEsol and LAK (the meta-GGA of Lebeda, Aschebrock and Kümmel), all on one structure. The junction's potential comes from a slab of 106 atoms, with about 15 Å or more of each crystal, k-points that span 38 Å or more, a Gaussian smearing of 0.1 eV and no search for lower electronic states. Each crystal's potential comes from a bulk run of its own. The plane waves fade out smoothly around 330 eV in r²SCAN, 330 eV in PBEsol and 570 eV in LAK. The conductance per area, G, is averaged over the electrons' energies at 300 K, with the atoms at rest, and is summed over 908 inequivalent k-points in r²SCAN, which the program refined. With G₁ and G₂ the perfect crystals' ballistic conductances, the specific resistance is 1/G − (1/G₁ + 1/G₂)/2, a formula that takes the arriving electrons' directions to be randomised. 1 fΩ m² is 10⁻¹⁵ Ω m². Those sizes and methods are of the cell with 2.68 guests per nm². The clean boundary has the same cutoffs, in its own repeat.", "structure_found_by": "The clean boundary is flat, ordered and at 0 K. 1,721 trials on interatomic potentials, ranked by the learned potential PET-MAD, proposed its forms, at the crystal's own composition. r²SCAN relaxed the best in a periodic bicrystal, whose boundaries are about 13 Å apart, and this is the lowest that ended soundly, or the simplest that ties with it. It was then set between two perfect crystals at r²SCAN's lattice, which were held at the offset of that bicrystal's grains, and r²SCAN relaxed the 20 Å between them again, in a slab with about 7 Å or more of each. At 0.89 guests per nm², a learned potential proposed the guest's sites, r²SCAN relaxed 6 of them, and the lowest sound one was taken. Each denser cell starts from that site in a smaller repeat, with no new search, so it needn't be the lowest form at its coverage, and whether it would form wasn't calculated. Every cell was relaxed as a bicrystal with guests at one of its two boundaries, whose grains could part and slide, and then between perfect crystals as the clean one was. The guests are an ordered array, and not a random one. The dilute guest had no moment over 0.1 μB, so no cell has spin.", "tests": "On 15 ordered grain boundaries in 11 conductors, 25 Å of each crystal in the slab changed the resistance by at most 0.5%. Relaxing a region about 10 Å thicker around each of those boundaries changed its resistance by at most 2%. As a second code, SIESTA with TBtrans repeated 200 of our smaller ordered boundaries in PBEsol, on the same structures and by the same formula. Of those, 95 had a guest, and 183 were drawn at random. It gave no result on 2 more. Our DFT code's whole resistance differed from SIESTA's by a median 1.3%, and by at most 20%. In seven null tests, in which the guest was the host's own atom in a shaken supercell, the resistance came within 1.5% of the clean boundary's, and our margin for a real change is twice that. Without the refined run, what the guests add in the main method moved by a median 0.2% of the clean boundary's resistance, and by at most 3%, in 51 cells of 19 cases. A null test at copper's coherent twin was then 3.6% off, so without that run the margin is 7% at a boundary that reflects under a tenth.", "lab_check": "We found no usable measurement of what a known amount of an impurity adds to a boundary's resistance. On elemental metals' clean boundaries this method missed its lab check, as in earlier studies, since real polycrystals resisted up to several times as much.", "the_dilute_site": {"about": "In r²SCAN, PBEsol and RPBE, on r²SCAN's structures, scaled to each method's lattice, at a fixed length and at 0 K. A negative energy favours the boundary over the guest's lowest such site in the bulk. In 20 tests, twice the area moved such an energy by about 0.04 eV on average (3 to 6% of the mean size), and by 0.2 eV at most. The lab check above isn't of these energies.", "sort": "in place of Al", "distance_from_the_boundary's_plane_A": 2.02, "segregation_energy_eV": {"r²SCAN": -0.85, "PBEsol": -0.78, "RPBE": -0.74}}, "by_coverage": [{"guests_per_nm2": 0.89, "guests'_spacing_along_their_rows_and_between_those_A": [9.1, 12.3], "doubts": ["Some of these results are doubtful; see the notes after them."], "results": {"r²SCAN": {"specific_resistance_fOhm_m2": 2.1, "conductance_per_fOhm_m2": 0.2609, "perfect_crystal's_ballistic_conductance_per_fOhm_m2": 0.576, "percent_of_channels_reflected": 54.7, "program's_estimate_of_the_k_sum's_error_in_the_conductance_percent": 0.9}, "PBEsol": {"specific_resistance_fOhm_m2": 2.05, "conductance_per_fOhm_m2": 0.265, "perfect_crystal's_ballistic_conductance_per_fOhm_m2": 0.579, "percent_of_channels_reflected": 54.2, "program's_estimate_of_the_k_sum's_error_in_the_conductance_percent": 0.9}, "LAK": {"specific_resistance_fOhm_m2": 2.11, "conductance_per_fOhm_m2": 0.2597, "perfect_crystal's_ballistic_conductance_per_fOhm_m2": 0.574, "percent_of_channels_reflected": 54.8, "program's_estimate_of_the_k_sum's_error_in_the_conductance_percent": 0.9}}, "clean_boundary's_specific_resistance_fOhm_m2": {"r²SCAN": 1.54, "PBEsol": 1.48, "LAK": 1.56}, "added_resistance_fOhm_m2": {"r²SCAN": 0.56, "PBEsol": 0.57, "LAK": 0.55}, "added_as_percent_of_the_clean": {"r²SCAN": 37, "PBEsol": 38, "LAK": 35}, "agreement": "All 3 methods with a value have it raise the resistance, by 35% to 38%.", "in_r²SCAN": {"guest's_neighbours_within_1.25_times_its_shortest_bonds_A": {"Al": [2.66, 2.66, 2.67, 2.67, 2.75, 2.75, 2.83, 2.83], "Sc": [2.93, 2.95, 3.18, 3.21]}, "widening_over_the_clean_boundary_A": -0.02, "grains'_slide_from_the_start_A": 0.04, "largest_change_in_a_distance_under_3.5_A_from_the_start_A": 0.03, "guest's_Bader_charge_e": "left out, as the program doubted its basins"}, "notes_on_the_results": {"doubts": ["In r²SCAN and PBEsol and LAK this cell or the clean one lacks the second, refined self-consistent run, so their difference is less sure."]}}, {"guests_per_nm2": 2.68, "guests'_spacing_along_their_rows_and_between_those_A": [4.1, 9.1], "doubts": ["Some of these results are doubtful; see the notes after them."], "results": {"r²SCAN": {"specific_resistance_fOhm_m2": 2.85, "conductance_per_fOhm_m2": 0.2179, "perfect_crystal's_ballistic_conductance_per_fOhm_m2": 0.576, "percent_of_channels_reflected": 62.2, "program's_estimate_of_the_k_sum's_error_in_the_conductance_percent": 0.6}, "PBEsol": {"specific_resistance_fOhm_m2": 2.76, "conductance_per_fOhm_m2": 0.223, "perfect_crystal's_ballistic_conductance_per_fOhm_m2": 0.579, "percent_of_channels_reflected": 61.5, "program's_estimate_of_the_k_sum's_error_in_the_conductance_percent": 0.7}, "LAK": {"specific_resistance_fOhm_m2": 2.91, "conductance_per_fOhm_m2": 0.215, "perfect_crystal's_ballistic_conductance_per_fOhm_m2": 0.575, "percent_of_channels_reflected": 62.6, "program's_estimate_of_the_k_sum's_error_in_the_conductance_percent": 0.6}}, "clean_boundary's_specific_resistance_fOhm_m2": {"r²SCAN": 1.54, "PBEsol": 1.48, "LAK": 1.56}, "added_resistance_fOhm_m2": {"r²SCAN": 1.32, "PBEsol": 1.28, "LAK": 1.35}, "added_as_percent_of_the_clean": {"r²SCAN": 86, "PBEsol": 86, "LAK": 86}, "agreement": "All 3 methods with a value have it raise the resistance, by 86%.", "in_r²SCAN": {"guest's_neighbours_within_1.25_times_its_shortest_bonds_A": {"Al": [2.7, 2.7, 2.77, 2.77, 2.78, 2.78, 2.86, 2.87], "Sc": [2.92, 2.97, 3.12, 3.19]}, "widening_over_the_clean_boundary_A": 0.0, "grains'_slide_from_the_start_A": 0.15, "largest_change_in_a_distance_under_3.5_A_from_the_start_A": 0.16, "guest's_Bader_charge_e": "left out, as the program doubted its basins"}, "notes_on_the_results": {"doubts": ["In r²SCAN and PBEsol and LAK this cell or the clean one lacks the second, refined self-consistent run, so their difference is less sure."]}}], "the_boundary": {"about": "In r²SCAN, for the clean boundary in the periodic bicrystal. A bond joins unlike atoms within 3.61 Å. An atom is disturbed if its neighbours lie, as a root mean square, over a tenth of the shortest bond from their places in either grain.", "lattice_constants_A": [4.087, 4.087, 4.087], "energy_J_m2": 0.9, "excess_volume_A3_per_A2": 0.41, "repeat's_area_A2": 37.3, "the_boundary's_plane_is": "a glide plane", "disturbed_atoms_per_nm2": 26.8, "net_bonds_missing_per_nm2": 0.0, "shortest_distances_A": {"bicrystal": {"Al–Al": 2.56, "Al–Sc": 2.85, "Sc–Sc": 4.0}, "bulk": {"Al–Al": 2.89, "Al–Sc": 2.89, "Sc–Sc": 4.09}}}, "structure_at_2.68_guests_per_nm2": {"guest's_place_among_the_atoms_between_counted_from_0": 17, "repeat_in_the_plane_A": [[4.0866, 0.0, 0.0], [0.0, 9.1379, 0.0]], "lower_crystal": {"fills_the_heights_below_A": 3.41, "vectors_A": [[4.0866, 0.0, 0.0], [0.0, 9.1379, 0.0], [0.0, -3.6552, 1.8276]], "atoms_A": [["Sc", 0.0, 1.372, 4.78], ["Al", 2.043, -0.455, 5.694], ["Al", 2.043, 2.286, 6.608], ["Al", 0.0, 0.458, 7.522]]}, "atoms_between_A": [["Al", 0.0, 7.767, 3.87], ["Al", 2.043, 3.204, 3.879], ["Al", 2.043, 5.947, 4.789], ["Sc", 0.0, 1.376, 4.787], ["Al", 0.0, 4.123, 5.701], ["Al", 2.043, 8.675, 5.678], ["Al", 2.043, 2.288, 6.62], ["Sc", 0.0, 6.86, 6.634], ["Al", 0.0, 0.462, 7.524], ["Al", 2.043, 5.045, 7.567], ["Sc", 0.0, 3.21, 8.399], ["Al", 2.043, 7.827, 8.428], ["Al", 0.0, 5.909, 9.388], ["Al", 2.043, 1.447, 9.404], ["Sc", 0.0, 8.662, 10.304], ["Al", 2.043, 4.043, 10.378], ["Al", 2.043, 6.743, 10.945], ["W", 0.0, 2.355, 11.196], ["Al", 2.043, 0.744, 11.932], ["Sc", 0.0, 5.244, 12.364], ["Al", 2.043, 3.117, 12.913], ["Al", 2.042, 7.733, 13.362], ["Sc", -0.001, 0.877, 14.018], ["Al", 2.043, 5.246, 14.439], ["Al", -0.001, 7.002, 15.072], ["Al", 2.043, 2.385, 15.435], ["Al", 2.042, 8.84, 16.024], ["Sc", -0.001, 4.269, 16.178], ["Al", -0.001, 1.501, 17.004], ["Al", 2.042, 6.102, 17.046], ["Sc", -0.001, 7.912, 17.909], ["Al", 2.042, 3.357, 17.995], ["Al", 2.042, 0.603, 18.839], ["Al", -0.001, 5.185, 18.876], ["Al", 2.042, 7.022, 19.776], ["Sc", -0.001, 2.427, 19.783], ["Al", -0.001, 8.833, 20.677], ["Al", 2.042, 4.26, 20.715], ["Al", 2.042, 1.516, 21.607], ["Sc", -0.001, 6.094, 21.611], ["Al", -0.001, 3.346, 22.527], ["Al", 2.042, 7.922, 22.509]], "upper_crystal": {"fills_the_heights_above_A": 22.984, "vectors_A": [[-4.0866, 0.0, 0.0], [0.0, -9.1379, 0.0], [0.0, 3.6552, 1.8276]], "atoms_A": [["Sc", 4.086, 7.918, 17.958], ["Al", 2.042, 9.746, 18.872], ["Al", 2.042, 7.005, 19.786], ["Al", 4.086, 8.832, 20.7]]}}, "run_times": ["r²SCAN relaxation between two leads, in our DFT code (74 atoms): 8 s on one H200.", "r²SCAN relaxation of a bicrystal and its third vector, in our DFT code (168 atoms): 96 s on 32 vCPUs (Intel Xeon).", "r²SCAN relaxation of a bicrystal and its third vector, in our DFT code (168 atoms): 9 s on one H200.", "r²SCAN relaxation between two leads, in our DFT code, 2 runs (74 to 222 atoms): 12 to 15 s each on one H100.", "r²SCAN transmission in our DFT code, 2 runs (106 to 318 atoms): 74 to 266 s each on one H100.", "PBEsol transmission in our DFT code, 3 runs (106 to 318 atoms): 48 to 259 s each on one H100.", "LAK transmission in our DFT code, 2 runs (106 to 318 atoms): 115 to 458 s each on one H100.", "r²SCAN transmission in our DFT code (106 atoms): 943 s on 32 vCPUs (Intel Xeon).", "LAK transmission in our DFT code (106 atoms): 768 s on 32 vCPUs (AMD EPYC).", "r²SCAN relaxation of a bicrystal and its third vector, in our DFT code, 2 runs (56 atoms): 24 to 34 s each on 16 vCPUs (AMD EPYC)."]}